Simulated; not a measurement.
{"what": "The least recoil energy that knocks SiHO off a surface, as in sputtering and in the ion step of plasma atomic layer etching", "surface": "Si₀.₅Ge₀.₅(100)-(2×1), with one H on each dimer atom, then modified (added O: 4 in the cell, or 3.3 per nm²)", "kick": "It's given to the group SiHO, led by its Si, with ligands that it shared with its neighbours, along the outward normal. All its atoms get the same velocity, whereas a real collision usually hits one. Of a recoil of the Si alone, only 62% would be the motion of the group as a whole, so its threshold could be quite different.", "series": "Other records change the material, its ending, the modifier, its coverage, the kicked atoms or the angle.", "method": "Born–Oppenheimer molecular dynamics in plane-wave PAW DFT, with r²SCAN in VASP, a cutoff of 400 eV and no dipole correction. It has a shifted 2×2 mesh, Gaussian smearing of 0.08 eV, whose free energy it follows, and the PAW files Ge, H, O and Si.", "search": "The kicked atoms are given one common velocity, and the rest start still, at 0 K. Velocity Verlet moves them on VASP's forces, with no thermostat and a time step that keeps each move under about 0.1 Å. As bonds stretch, the electrons are solved again from spin-polarised starts, and a lower state is taken. A trial near the threshold then goes back to about where that state became the lower. The energy that it still gains is added to the outward motion of the kicked atoms and their ligands. A trial ends once the leading atom has turned back, or has come clear, with whatever it carries, by 2.5 Å more than the covalent radii's sum and at least 4 Å, or by 0.8 Å less once it's over the whole slab and pulled by under 0.2 eV/Å. One that does neither in 1.6 ps or 700 steps, or that nears the slab's next image, counts as not leaving. One that is clear counts as leaving if it has energy to spare. That is its kinetic energy along the normal, less the binding that remains and the numerical drift of the total energy, of which a hot molecule, or one with atoms that weren't kicked, is charged only its rise's share. The binding comes from the slab and the fragment calculated apart, each neutral and as it stands. Kicks are tried until one that takes it off and one that doesn't lie within 6%. That assumes that a stronger kick never does less, which can fail where the atom runs into others or can take them with it. Where that seemed likely, a weaker kick was tried too.", "limits": "This is one site and one direction, and counts only the first flight. What leaves is taken to be neutral, and the electrons stay in their lowest state that was found. Their total spin is free to change, which a real flight may be too quick for, and would then cost more. There are no vibrations, which would spread the threshold, and no spin–orbit coupling, which would lower it for a heavy open-shell atom. It isn't the ion energy at which sputtering begins, since an ion passes on only part of its energy, and that has to be turned outwards.", "check_against_measurements": "Three thresholds in r²SCAN were checked against electron-beam damage. A threshold's largest part is the energy to free an atom, which was checked by 24 elements' cohesive energies, without zero-point or spin–orbit terms. In r²SCAN those are a mean of 0.36 eV (6%) off, and the differences between elements 0.51 eV (25%), of which 94% have the right sign. The three thresholds meet the marks that were set beforehand, and those differences miss theirs, of 20%. Neither check has a surface of this sort, so it's unchecked.", "slab": "Ge₂₈H₂₄O₄Si₂₈, over 122 Å². The slab was cut from the bulk crystal, with 7 atomic layers and an H-capped back. The lowest 2 layers and their H are held. Of the surface before its modification: The alloy is one random arrangement, with each layer half Ge and every dimer Si–Ge, whereas Ge gathers at a real face. The modified layer is the lowest, in r²SCAN+rVV10 in our DFT code, of those that learned potentials proposed after 4,592 trial structures. A plasma leaves a layer that is less ordered, and often thicker. Its lattice is r²SCAN+rVV10's, from our DFT code. Its free atoms were relaxed in r²SCAN in VASP, to a largest force of 0.03 eV/Å.", "threshold_in_r²SCAN": {"eV": 11.5, "between_eV": [11.18, 11.79], "found": "as the middle of those two kicks, to within 2.7%", "the_Si_leaves_just_above_it_as": "SiHO", "ratio_to_the_frozen_removal_energy": 1.19}, "the_kicked_atoms": {"about": "In r²SCAN, before the kick. Bonds are judged by distance, up to 1.25 times the covalent radii's sum, but none is counted between a compound's cations, and only one for an H on a non-metal. Bader's charges scatter by about 0.1 e between like atoms, and divide a bond between the host's own atoms unreliably.", "kicked_mass_Da": 45.1, "depth_of_the_Si_under_the_highest_atom_Å": 1.36, "bonds_to_the_rest_Å": {"Si–Ge": [2.44], "Si–O": [1.62], "O–Si": [1.64]}, "bonds_within_the_group_Å": {"Si–H": [1.48], "Si–O": [1.64]}, "Bader_charges_e": {"the_kicked_Si": 2.39, "the_whole_group": 0.14, "mean_of_the_atoms_that_hold_it": {"Ge": 0.06, "O": -1.64, "Si": 2.57}}, "the_slab's_gap_on_these_k_points_eV": 1.84}, "frozen_removal_energy": {"about": "The energy to take the kicked atoms far away with every atom frozen, theirs and the slab's, as single points on the r²SCAN structure. The slab and the free atoms are each neutral, and each the lowest that a few starting spins led to. The other methods start from r²SCAN's electronic states, and only rVV10 has long-range dispersion. Nothing relaxes, so it's more than a desorption energy.", "eV": {"r²SCAN": 9.68, "r²SCAN+rVV10": 9.87, "PBEsol": 9.24, "RPBE": 8.08, "HSE06": 9.92}, "the_methods": "agree that it costs energy", "spread_eV": 1.84, "spread_%_of_r²SCAN's": 19.0, "moments_in_r²SCAN_μB": {"free SiHO": 1, "the slab that is left": 1.0}}, "trials_in_r²SCAN": [{"kick_eV": 11.18, "outcome": "the Si turned back", "after_fs": 156, "steps_calculated": 116, "highest_rise_of_the_group's_centre_Å": 2.75, "gained_by_changes_of_spin_state_eV": 0.02, "drift_of_the_total_energy_%_of_the_kick": 1.5}, {"kick_eV": 11.79, "outcome": "SiHO leaves", "after_fs": 111, "steps_calculated": 75, "highest_rise_of_the_group's_centre_Å": 3.4, "kinetic_energy_along_the_normal_eV": 0.67, "binding_that_remains_eV": 0.11, "spare_eV": 0.48, "gained_by_changes_of_spin_state_eV": 0.03, "drift_of_the_total_energy_%_of_the_kick": 1.3}, {"kick_eV": 13.85, "outcome": "SiHO leaves", "after_fs": 71, "steps_calculated": 49, "highest_rise_of_the_group's_centre_Å": 3.38, "kinetic_energy_along_the_normal_eV": 3.16, "binding_that_remains_eV": 0.16, "spare_eV": 2.89, "gained_by_changes_of_spin_state_eV": 0.01, "drift_of_the_total_energy_%_of_the_kick": 1.0}], "the_slowest_flight_that_left": {"about": "In r²SCAN, after the kick of 11.79 eV. The rise, the kinetic energy and the pull are along the normal, for the centre of mass of the kicked atoms with any ligands that hung on them, less any that have broken away. Their moment is that within the PAW spheres, which hold only part of it.", "columns": ["fs", "rise_Å", "kinetic_energy_eV", "the_cell's_potential_energy_eV", "pull_back_eV_per_Å", "moment_μB"], "rows": [[7.86, 0.53, 9.03, 2.61, 7.44, 0.0], [16.75, 1.02, 5.57, 5.54, 6.14, 0.0], [28.75, 1.53, 3.17, 7.35, 3.31, 0.0], [43.75, 2.02, 1.94, 8.47, 2.0, 0.0], [63.25, 2.51, 1.15, 8.81, 1.21, 0.33], [88.75, 3.01, 0.75, 8.01, 0.39, 0.41]], "hardest_pull_eV_per_Å": 7.49, "at_a_rise_of_Å": 0.62, "as_SiHO_comes_clear": {"angle_from_the_normal_deg": 19, "kinetic_energy_of_its_sideways_motion_eV": 0.08, "kinetic_energy_of_its_rotation_and_vibration_eV": 0.46, "kinetic_energy_of_the_slab_eV": 2.41, "largest_move_of_an_atom_of_the_slab_Å": 0.93}}, "tests_of_the_method": {"The frozen removal energy in r²SCAN on a Γ-centred 3×3 mesh": {"eV": 9.67, "difference_eV": -0.01, "difference_%": -0.1}}, "structure": {"about": "In Å, with atoms counted from 0.", "cell": [[11.067, 0.0, 0.0], [0.0, 11.067, 0.0], [0.0, 0.0, 25.4]], "symbols": ["Si", "Si", "Ge", "Si", "Ge", "Si", "Ge", "Ge", "Ge", "Si", "Ge", "Si", "Si", "Si", "Ge", "Ge", "H", "H", "H", "H", "H", "H", "H", "H", "H", "H", "H", "H", "H", "H", "H", "H", "Si", "Ge", "Ge", "Si", "Ge", "Si", "Si", "Ge", "Si", "Ge", "Si", "Ge", "Si", "Ge", "Ge", "Si", "Ge", "Si", "Si", "Ge", "Si", "Ge", "Ge", "Si", "Ge", "Si", "Si", "Ge", "Ge", "Ge", "Si", "Si", "Si", "Ge", "Si", "Ge", "Si", "Ge", "Si", "Ge", "H", "H", "H", "H", "H", "H", "H", "H", "O", "O", "O", "O"], "positions": [[8.3, 5.533, 2.959], [0.0, 8.3, 2.959], [8.3, 0.0, 2.959], [0.0, 2.767, 2.959], [2.767, 5.533, 2.959], [5.533, 8.3, 2.959], [2.767, 0.0, 2.959], [5.533, 2.767, 2.959], [9.683, 4.15, 4.343], [1.383, 6.917, 4.343], [9.683, 9.683, 4.343], [1.383, 1.383, 4.343], [4.15, 4.15, 4.343], [6.917, 6.917, 4.343], [4.15, 9.683, 4.343], [6.917, 1.383, 4.343], [7.483, 4.721, 2.046], [9.133, 6.326, 2.044], [0.831, 9.102, 2.049], [10.237, 7.505, 2.044], [7.467, 10.225, 2.018], [9.121, 0.841, 2.006], [10.257, 1.954, 2.036], [0.807, 3.582, 2.037], [3.584, 6.371, 2.0], [1.93, 4.685, 2.029], [6.342, 9.119, 2.042], [4.724, 7.488, 2.036], [1.928, 10.234, 2.017], [3.598, 0.842, 2.015], [6.372, 3.599, 2.017], [4.704, 1.916, 2.021], [0.045, 5.521, 5.703], [2.772, 8.247, 5.734], [11.088, 0.045, 5.782], [2.714, 2.801, 5.695], [5.522, 5.532, 5.712], [8.256, 8.314, 5.677], [5.529, 11.059, 5.722], [8.364, 2.729, 5.805], [1.345, 4.137, 7.147], [4.155, 6.899, 7.249], [1.418, 9.655, 7.044], [4.082, 1.359, 7.042], [6.922, 4.156, 7.027], [9.665, 6.926, 6.985], [6.899, 9.676, 7.153], [9.777, 1.41, 7.291], [2.701, 5.474, 8.653], [5.54, 8.314, 8.641], [2.838, 10.886, 8.403], [5.558, 2.762, 8.359], [8.151, 5.65, 8.287], [11.075, 8.323, 8.394], [8.352, 11.059, 8.607], [-0.115, 2.995, 8.659], [4.294, 4.102, 9.927], [6.911, 6.85, 9.833], [4.169, 9.728, 9.919], [6.901, 1.456, 9.916], [9.453, 4.422, 9.775], [1.276, 6.98, 9.988], [9.643, 9.502, 9.871], [1.655, 1.54, 10.725], [6.044, 5.123, 11.113], [8.675, 7.752, 11.116], [5.175, 0.414, 11.154], [7.755, 3.383, 11.162], [10.446, 6.086, 11.147], [2.461, 8.694, 11.283], [0.721, 10.217, 12.049], [3.703, 2.32, 11.445], [8.248, 8.237, 12.517], [5.615, -0.072, 12.493], [8.249, 3.059, 12.587], [10.74, 5.596, 12.522], [3.118, 8.036, 12.52], [0.284, 9.84, 13.41], [3.638, 2.776, 12.913], [5.651, 5.55, 12.485], [-0.544, 10.248, 11.032], [1.786, 0.532, 9.454], [1.153, 11.796, 12.054], [0.604, 2.613, 10.118]], "held_atoms": [0, 1, 2, 3, 4, 5, 6, 7, 8, 9, 10, 11, 12, 13, 14, 15, 16, 17, 18, 19, 20, 21, 22, 23, 24, 25, 26, 27, 28, 29, 30, 31], "kicked_atoms": [70, 77, 82], "direction_of_the_kick": [0, 0, 1], "moves_of_over_0.2_Å_by_the_end_of_the_trial_at_11.79_eV": {"Ge 53": [-0.07, 0.28, 0.33], "Ge 54": [0.26, -0.1, 0.36], "Si 58": [-0.08, -0.11, 0.21], "Si 62": [0.44, 0.48, 0.5], "Si 63": [-0.38, -0.42, -0.08], "Ge 65": [0.2, 0.19, 0.18], "Ge 69": [0.06, -0.1, 0.44], "Si 70": [0.35, 0.29, 2.9], "Ge 71": [-0.28, -0.25, 0.18], "H 72": [0.05, -0.22, 0.21], "H 76": [0.4, -0.36, 0.01], "H 77": [0.02, -0.49, 0.9], "H 78": [-0.24, -0.23, 0.18], "O 80": [0.4, 0.83, 0.14], "O 81": [-0.1, -0.04, -0.18], "O 82": [-0.31, -1.04, 4.43], "O 83": [-0.3, -0.34, 0.07]}}, "run_times": ["r²SCAN relaxation in VASP (84 atoms): 670 s on 32 vCPUs (AMD EPYC).", "single point in VASP (r²SCAN), 6 runs (81 to 84 atoms): 97 to 558 s each on 32 vCPUs (AMD EPYC, Intel Xeon).", "single points of a free atom or molecule in VASP, in several spin states (r²SCAN), 3 runs (3 atoms): 44 to 49 s each on 16 vCPUs (AMD EPYC).", "a leg of a r²SCAN trajectory in VASP, 7 runs (84 atoms): 574 to 4,831 s each on 32 vCPUs (AMD EPYC, Intel Xeon).", "single points in VASP (r²SCAN, r²SCAN+rVV10, PBEsol, RPBE), 2 runs (81 to 84 atoms): 241 to 255 s each on 32 vCPUs (AMD EPYC, Intel Xeon).", "single points of a free atom or molecule in VASP, in several spin states (r²SCAN, r²SCAN+rVV10, PBEsol, RPBE) (3 atoms): 67 s on 16 vCPUs (AMD EPYC).", "r²SCAN single point in VASP, with Bader's charges by critic2 (84 atoms): 148 s on 32 vCPUs (AMD EPYC).", "single points in VASP (r²SCAN, HSE06), 2 runs (81 to 84 atoms): 1,389 to 2,396 s each on 32 vCPUs (AMD EPYC, Intel Xeon).", "single points of a free atom or molecule in VASP, in several spin states (r²SCAN, HSE06) (3 atoms): 68 s on 16 vCPUs (AMD EPYC)."]}